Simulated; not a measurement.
{"material": "amorphous SiO₂/largely crystalline HfO₂ with an oxide layer of Nd", "family": "dipole layers between amorphous silica and largely crystalline hafnia", "design": {"dopant": "Nd", "codopant": null, "share": 50}, "added_cations_1e14_per_cm2": {"Nd": 7.26}, "method": "Learned potentials made this structure. NEP89 quenched the two films, and PET-MAD relaxed them, and then, with every mass set to 25 u, melted the middle of the stack at 5000 K, held it at 3200 K for 4.5 ps, cooled it to 1400 K in 9 ps and then to 100 K, and relaxed it. r²SCAN in our DFT code at 500 eV (PAW, Γ point, dipole correction) then relaxed it for up to 12 steps, towards 0.12 eV/Å. Atoms tagged 0 stayed where the potentials put them, and those tagged 2 moved as one body. The undoped stacks' and crystalline oxides' values were calculated beforehand in our DFT code, with the same PAW files. A threshold shift is the vacuum step of a blank, which is the same stack with a layer of HfO₂, less this stack's. The learned potential is poor for open 4f shells, so it melted La in place of Nd, and only the DFT relaxation tells the two apart. There Nd is trivalent, with its 4f electrons held in the core, so their levels are left out of the gap.", "check_against_measurements": "This method missed its check: for six elements, differences between mean shifts were 0.32 V off, where 0.25 was allowed and predicting no change gives 0.44. That supports a large change's direction, and not its size. The other quantities are unchecked. No measured shift was compared for Nd.", "limits": "There is no silicon channel, gate metal or fixed charge, and the layer was put at the interface by hand. The potentials have no explicit long-range electrostatics. PET-MAD's energies favour large dipoles more than r²SCAN's do, so it probably exaggerates differences between layers. The slab's free faces can set its gap. The melt's height is fixed by an assumed volume for each oxide, which the added thickness mostly repeats.", "note": "This is one small glass. Its step scatters from glass to glass by 0.6 to 1.2 V, depending on the layer, so only the mean of many is a prediction. A state's shares are as our DFT code divides it among the atoms, and another division would give other shares.", "caution": "Some of these results are doubtful; see the notes after them.", "zero_of_the_shifts": "The blank only adds HfO₂ to HfO₂, which should shift nothing, yet its vacuum step lies 0.26 ± 0.05 V from that of the stack with no layer, for an unknown cause. So the zero of these shifts is unsure by about that much, and those from the blank were mostly more negative than the measured ones.", "threshold_shift_of_all_cells_V": {"mean": -0.508, "standard_error": 0.069, "cells": 127, "mean_from_the_stack_with_no_layer": -0.242}, "r2SCAN": {"vacuum_step_hafnia_less_silica_eV": -0.677, "slab_gap_eV": 4.323, "highest_filled_state_shares": {"O": 0.95, "Si": 0.0, "Hf": 0.05, "Nd": 0.0}, "lowest_empty_state_shares": {"O": 0.43, "Si": 0.01, "Hf": 0.51, "Nd": 0.05}, "threshold_shift_V": -1.145, "largest_force_left_eV_per_angstrom": 0.104, "dopants": {"Nd": {"effective_coordination_number": 5.59, "oxygen_bond_angstrom": 2.43, "share_of_its_oxygens_on_Si": 0.43, "share_of_its_oxygens_on_Hf": 0.57}}, "Si_O_Si_bridges": 42, "oxygens_on_one_Si": 12, "O_O_bonds": 0}, "structure_from_the_learned_potentials": {"cell_angstrom": [10.5, 10.5, 29.0], "elements": "O O Si O O O O O O Si Si Si Si O O Si O Si O O O Si Si O O Si O O Si O O O O Si O Si Si O O Si O O O O O O O O Si O O O Si O O O O Si Si Si Si O Si Si O O O O O Si O O Hf O O Hf O Hf Hf O O O Hf Hf O O Hf O Hf O Hf O O O Hf O Hf O O O O O Hf O O O O O O O O O O O O O O O O Hf O O Hf Hf O O O Hf O O Hf Hf O O O Hf O O Hf Hf O Hf Hf Hf O Nd Nd O O O O O Nd Nd O O Nd O O O Nd Nd O Nd", "tags": "11001001010010001110111011101010100111100110100101100101011000010011101021212121212121112222221211111221222211121111211111121122221122221221212211111111111111111111", "positions_angstrom": [[8.355, 9.15, 11.766], [4.51, 8.628, 9.773], [0.344, 5.976, 6.068], [9.718, 9.804, 5.257], [4.026, 3.474, 10.251], [4.152, 6.838, 7.755], [7.251, 0.693, 5.141], [8.082, 5.959, 11.747], [0.529, 8.757, 7.375], [8.153, 8.978, 10.171], [0.458, 9.596, 8.747], [3.5, 6.407, 6.328], [4.525, 8.973, 11.356], [6.832, 5.11, 6.618], [0.654, 3.058, 7.8], [5.507, 4.121, 6.487], [7.196, 10.184, 9.596], [4.07, 7.374, 13.732], [8.166, 5.432, 9.068], [6.113, 8.684, 7.761], [1.537, 2.338, 10.193], [5.483, 3.797, 9.608], [7.348, 6.066, 10.314], [4.323, 5.068, 5.871], [1.161, 8.096, 12.292], [1.634, 9.48, 11.527], [2.158, 5.17, 16.216], [5.189, 3.599, 7.995], [0.381, 2.082, 9.087], [5.562, 2.706, 5.615], [7.281, 7.64, 9.948], [8.28, 10.356, 7.344], [5.806, 9.776, 11.96], [6.818, 10.139, 8.028], [4.544, 0.043, 5.225], [2.575, 3.372, 10.962], [2.525, 4.797, 14.717], [5.479, 3.121, 12.98], [9.578, 9.044, 9.452], [5.759, 1.071, 5.778], [3.595, 9.379, 7.375], [3.215, 9.844, 11.717], [6.763, 2.848, 10.055], [9.48, 6.137, 6.998], [7.074, 5.607, 15.67], [8.721, 3.647, 7.348], [3.735, 7.748, 5.366], [1.528, 9.274, 9.908], [0.486, 8.895, 5.741], [9.391, 2.052, 9.783], [5.901, 5.288, 10.192], [1.92, 6.02, 6.546], [4.563, 8.34, 8.179], [7.764, 1.161, 11.856], [1.916, 9.595, 5.296], [4.332, 7.558, 12.146], [0.292, 7.362, 5.172], [4.115, 2.479, 13.47], [7.31, 10.206, 12.468], [8.717, 0.44, 5.873], [3.476, 9.358, 5.747], [0.119, 4.393, 5.589], [10.071, 3.192, 6.584], [8.143, 2.388, 10.825], [9.642, 1.796, 5.871], [0.574, 0.648, 8.371], [0.797, 0.1, 12.336], [2.884, 2.52, 12.372], [3.474, 5.881, 13.944], [8.234, 5.179, 7.485], [3.108, 8.469, 14.502], [5.866, 0.78, 7.374], [6.543, 5.843, 22.332], [0.516, 3.444, 18.744], [4.794, 6.956, 22.041], [4.627, 7.155, 19.102], [6.542, 4.47, 23.804], [4.872, 2.536, 20.017], [1.295, 3.179, 23.432], [2.758, 2.835, 17.261], [3.045, 4.47, 23.803], [3.049, 6.069, 20.098], [8.294, 8.43, 23.428], [3.273, 10.157, 18.658], [1.296, 9.685, 21.846], [4.745, 7.788, 17.149], [6.542, 0.028, 18.569], [10.058, 1.093, 20.181], [3.043, 5.843, 22.33], [3.043, 9.72, 23.804], [10.044, 0.596, 22.328], [10.044, 4.473, 23.805], [3.044, 2.029, 23.859], [6.544, 7.279, 23.857], [1.201, 7.115, 19.785], [1.295, 4.434, 21.849], [4.685, 9.113, 15.789], [9.918, 6.06, 20.268], [6.508, 1.156, 20.255], [4.808, 1.342, 18.289], [6.482, 6.654, 19.887], [8.292, 4.434, 21.85], [8.294, 3.179, 23.432], [2.699, 8.332, 19.064], [10.044, 2.031, 23.856], [3.043, 7.279, 23.855], [4.794, 1.708, 22.042], [10.044, 7.282, 23.856], [1.294, 0.41, 18.405], [3.441, 3.414, 14.713], [5.091, 9.258, 19.163], [8.292, 9.684, 21.844], [6.286, 10.176, 16.506], [10.276, 8.499, 19.447], [9.634, 9.538, 16.532], [1.076, 4.575, 13.999], [8.293, 6.959, 22.041], [3.049, 3.342, 19.803], [8.332, 3.905, 17.549], [8.414, 7.288, 19.539], [8.818, 3.432, 11.864], [8.56, 6.69, 17.692], [9.824, 10.166, 18.426], [6.543, 0.594, 22.332], [4.267, 1.139, 14.383], [3.142, 0.866, 20.252], [10.043, 9.722, 23.798], [1.295, 8.429, 23.428], [4.793, 9.681, 21.847], [1.295, 1.711, 22.041], [4.144, 1.908, 16.334], [1.366, 1.994, 19.719], [4.795, 4.432, 21.847], [6.545, 2.029, 23.858], [6.544, 9.72, 23.803], [4.794, 8.427, 23.431], [8.919, 3.428, 14.66], [8.294, 1.71, 22.041], [3.043, 0.594, 22.333], [2.579, 4.622, 18.222], [1.293, 6.959, 22.04], [6.45, 4.542, 17.267], [10.043, 5.845, 22.333], [4.795, 3.178, 23.43], [3.375, 10.436, 16.63], [0.646, 9.338, 14.531], [0.108, 6.092, 12.346], [7.935, 9.15, 18.889], [8.33, 1.086, 18.028], [1.69, 4.664, 11.287], [4.539, 5.337, 17.999], [1.091, 6.032, 18.196], [7.878, 7.904, 15.708], [8.558, 3.006, 19.668], [6.275, 3.669, 19.242], [9.786, 7.087, 14.629], [0.187, 2.369, 13.074], [7.568, 10.132, 14.047], [5.9, 2.953, 16.241], [10.347, 0.977, 14.738], [8.21, 1.368, 15.632], [10.019, 5.085, 16.43], [5.509, 7.742, 14.451], [7.205, 4.497, 13.52]]}, "structure_after_r2SCAN": {"cell_angstrom": [10.5, 10.5, 29.0], "elements": "O O Si O O O O O O Si Si Si Si O O Si O Si O O O Si Si O O Si O O Si O O O O Si O Si Si O O Si O O O O O O O O Si O O O Si O O O O Si Si Si Si O Si Si O O O O O Si O O Hf O O Hf O Hf Hf O O O Hf Hf O O Hf O Hf O Hf O O O Hf O Hf O O O O O Hf O O O O O O O O O O O O O O O O Hf O O Hf Hf O O O Hf O O Hf Hf O O O Hf O O Hf Hf O Hf Hf Hf O Nd Nd O O O O O Nd Nd O O Nd O O O Nd Nd O Nd", "tags": "11001001010010001110111011101010100111100110100101100101011000010011101021212121212121112222221211111221222211121111211111121122221122221221212211111111111111111111", "positions_angstrom": [[8.322, 9.16, 11.73], [4.496, 8.663, 9.751], [0.344, 5.976, 6.068], [9.718, 9.804, 5.257], [3.943, 3.526, 10.191], [4.152, 6.838, 7.755], [7.251, 0.693, 5.141], [8.056, 5.937, 11.743], [0.529, 8.757, 7.375], [8.143, 8.97, 10.14], [0.458, 9.596, 8.747], [3.5, 6.407, 6.328], [4.469, 8.996, 11.326], [6.832, 5.11, 6.618], [0.654, 3.058, 7.8], [5.507, 4.121, 6.487], [7.186, 10.186, 9.591], [3.934, 7.406, 13.642], [8.172, 5.413, 9.07], [6.113, 8.684, 7.761], [1.429, 2.388, 10.212], [5.435, 3.804, 9.611], [7.333, 6.053, 10.301], [4.323, 5.068, 5.871], [1.085, 8.108, 12.249], [1.593, 9.486, 11.503], [1.907, 5.187, 16.046], [5.189, 3.599, 7.995], [0.33, 2.08, 9.074], [5.562, 2.706, 5.615], [7.287, 7.623, 9.924], [8.28, 10.356, 7.344], [5.757, 9.784, 11.928], [6.818, 10.139, 8.028], [4.544, 0.043, 5.225], [2.48, 3.472, 10.895], [2.365, 4.819, 14.574], [5.392, 3.22, 12.857], [9.57, 9.038, 9.432], [5.759, 1.071, 5.778], [3.595, 9.379, 7.375], [3.169, 9.874, 11.698], [6.708, 2.843, 10.057], [9.48, 6.137, 6.998], [7.003, 5.64, 15.454], [8.721, 3.647, 7.348], [3.735, 7.748, 5.366], [1.534, 9.261, 9.884], [0.486, 8.895, 5.741], [9.314, 2.013, 9.71], [5.884, 5.293, 10.173], [1.92, 6.02, 6.546], [4.563, 8.34, 8.179], [7.715, 1.172, 11.846], [1.916, 9.595, 5.296], [4.232, 7.562, 12.059], [0.292, 7.362, 5.172], [4.039, 2.572, 13.361], [7.261, 10.204, 12.415], [8.717, 0.44, 5.873], [3.476, 9.358, 5.747], [0.119, 4.393, 5.589], [10.071, 3.192, 6.584], [8.106, 2.377, 10.786], [9.642, 1.796, 5.871], [0.574, 0.648, 8.371], [0.729, 0.115, 12.265], [2.768, 2.631, 12.31], [3.307, 5.929, 13.849], [8.234, 5.179, 7.485], [2.953, 8.511, 14.377], [5.866, 0.78, 7.374], [6.348, 5.919, 22.11], [0.272, 3.504, 18.527], [4.6, 7.033, 21.819], [4.436, 7.238, 18.909], [6.347, 4.546, 23.582], [4.673, 2.619, 19.82], [1.101, 3.256, 23.21], [2.585, 2.876, 17.126], [2.85, 4.547, 23.581], [2.855, 6.143, 19.891], [8.1, 8.506, 23.206], [3.081, 10.222, 18.46], [1.102, 9.761, 21.623], [4.58, 7.868, 16.976], [6.363, 0.101, 18.379], [9.862, 1.18, 19.967], [2.848, 5.919, 22.108], [2.849, 9.796, 23.582], [9.849, 0.673, 22.106], [9.849, 4.549, 23.583], [2.85, 2.106, 23.637], [6.35, 7.356, 23.635], [1.014, 7.192, 19.586], [1.101, 4.51, 21.626], [4.554, 9.204, 15.627], [9.725, 6.142, 20.052], [6.343, 1.26, 20.047], [4.637, 1.406, 18.107], [6.3, 6.732, 19.662], [8.098, 4.511, 21.627], [8.1, 3.255, 23.21], [2.508, 8.399, 18.846], [9.85, 2.108, 23.634], [2.848, 7.355, 23.632], [4.6, 1.784, 21.82], [9.85, 7.358, 23.634], [1.101, 0.464, 18.2], [3.34, 3.485, 14.612], [4.909, 9.336, 18.977], [8.098, 9.76, 21.622], [6.163, 10.234, 16.331], [10.1, 8.579, 19.265], [9.431, 9.588, 16.36], [0.958, 4.548, 13.795], [8.099, 7.035, 21.818], [2.849, 3.426, 19.619], [8.154, 4.079, 17.467], [8.236, 7.371, 19.327], [8.827, 3.415, 11.797], [8.415, 6.842, 17.461], [9.64, 10.234, 18.252], [6.349, 0.67, 22.109], [4.184, 1.214, 14.235], [2.943, 0.945, 20.034], [9.849, 9.799, 23.576], [1.1, 8.506, 23.206], [4.599, 9.757, 21.625], [1.101, 1.787, 21.819], [3.998, 1.985, 16.187], [1.172, 2.077, 19.476], [4.6, 4.508, 21.624], [6.35, 2.106, 23.636], [6.35, 9.797, 23.581], [4.6, 8.503, 23.208], [8.846, 3.357, 14.589], [8.099, 1.786, 21.818], [2.849, 0.67, 22.11], [2.402, 4.706, 18.033], [1.099, 7.036, 21.817], [6.281, 4.622, 17.088], [9.848, 5.921, 22.11], [4.6, 3.255, 23.208], [3.214, 10.504, 16.442], [0.517, 9.304, 14.408], [0.036, 6.105, 12.28], [7.761, 9.255, 18.763], [8.156, 1.18, 17.836], [1.625, 4.795, 11.135], [4.349, 5.416, 17.786], [0.893, 6.104, 18.005], [7.752, 7.937, 15.47], [8.337, 3.024, 19.47], [6.076, 3.743, 19.047], [9.692, 7.122, 14.478], [0.128, 2.356, 13.018], [7.526, 10.072, 13.987], [5.768, 3.016, 16.103], [10.308, 0.95, 14.656], [8.195, 1.281, 15.496], [9.816, 5.174, 16.358], [5.376, 7.797, 14.342], [7.203, 4.428, 13.45]]}, "notes_on_the_results": {"known_limit": "Where our DFT code holds a lanthanide's 4f shell in the core, it uses pslibrary's PAW files with an added f projector. That projector was set by agreement with VASP, so a repeat in VASP isn't wholly independent. "}, "run_times": ["melt and quench of 2 cells with the learned potential PET-MAD, 64 runs (164 atoms): 2,869 to 5,592 s each on 4 vCPUs (AMD EPYC, Intel Xeon).", "r²SCAN relaxation in our DFT code, 127 runs (164 atoms): 146 to 1,504 s each on 16 vCPUs (AMD EPYC, Intel Xeon).", "HSE06 single point in our DFT code, 4 runs (164 atoms): 504 to 680 s each on 16 vCPUs (AMD EPYC, Intel Xeon)."]}